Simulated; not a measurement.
{"formula": "Ga2AlAsTe3", "space_group": "Cm", "property": "surface energy and band edges", "of": {"face": "(1 0 0)", "terminations": ["half a plane of Te, with Ga at 0.75 Å beneath it as cut", "half a plane of Te, with GaAl at 2.55 Å beneath it as cut"]}, "method": {"name": "r²SCAN+rVV10 on a slab, with HSE06 for the band edges that are marked so", "program": "dft", "known_error": "We haven't tested such a face's values against measurement."}, "notes": ["The surface stress is rough: in our test on one face of a metal, it went from 0.8 to 1.9 N/m with the mesh and the thickness.", "The cut leaves half of one plane on each side, and a face that ends in a whole plane can have very different values.", "The cut breaks 6.8 Ga–Te (2.54 to 2.62 Å) bonds per nm², for the two new faces together.", "The slab's two sides differ, so its energy and stress are their means, and any pair of numbers is in the order of the terminations.", "The slab is bare and stoichiometric. A learned potential (PET-OMat) chose its cut and starting positions, from which r²SCAN+rVV10 relaxed it, with its middle held. A reconstruction may have been missed.", "The values leave out spin–orbit coupling."], "caution": "Some of these results are doubtful; see the notes after them.", "structure": {"cell": {"a": 13.682, "b": 4.105, "c": 7.17, "beta": 99.07}, "sites": [["Ga", "2a", 0, 0, 0], ["Ga", "2a", 0.2523, 0, 0.7583], ["Al", "2a", 0.4989, 0, 0.5317], ["As", "2a", 0.0681, 0, 0.7024], ["Te", "2a", 0.311, 0, 0.4396], ["Te", "2a", 0.5772, 0, 0.2088], ["Te", "2a", 0.8075, 0, 0.9878]], "relaxed_in": "r²SCAN+rVV10", "starting_structure": "a calculated one, made by putting other elements into a structure from the Materials Project or the Crystallography Open Database and relaxing it with the learned potential PET-OMat", "slab": {"atoms": 21, "thickness_A": 20.3, "surface_cell": {"a": 4.1, "b": 7.17, "gamma": 90.0}}}, "values": {"mean_surface_energy_J_per_m2": 0.6, "ionisation_energy_eV": null, "electron_affinity_eV": null, "mean_tensile_surface_stress_averaged_over_directions_N_per_m": 0.7, "outer_atoms_move_out_from_slab_middle_A": [{"Te": 0.52}, {"Te": -0.41}]}, "ground_state": {"method": "r²SCAN+rVV10", "program": "dft", "energy_above_hull_meV_per_atom": 23, "magnetic_order": "none"}, "notes_on_the_results": {"notes": ["Once relaxed, the slab seems to have an electric field inside, which tilts its levels from one face to the other. So its levels are unreliable, and aren't given as values.", "Relaxing moves Te atoms by up to 2.0 Å, so the values are of a face that has rearranged, and may no longer end as it was cut.", "The slab has no gap, because its faces have states of their own or charge passes between them. Moments or a larger reconstruction could open a gap and lower the energy.", "Another cut of this face, which the learned potential puts about as low or lower, wasn't calculated to the end or failed a check.", "The remaining notes are on the crystal's structure and ground state.", "In r²SCAN+rVV10, a gap as narrow as this crystal's is often half the real one, or less."]}, "run_times": {"this_property": ["The learned potential PET-OMat, first guess at the structure, which DFT may not use (7 atoms): 12 s on 4 vCPUs (Intel Xeon).", "The learned potential PET-OMat, screening and relaxations of candidate slabs, 3 runs (at most 128 atoms): from 40 s (1 face) to 4.6 min (15 faces) on 16 vCPUs (AMD EPYC), summing to 6.0 min.", "r²SCAN+rVV10 relaxation in a fixed cell, 6 runs (cell with vacuum): from 21 s (14 atoms, 24 k-points, 6 steps) to 95 s (35 atoms, 8 k-points, 6 steps) on 16 vCPUs (AMD EPYC), summing to 5.4 min.", "r²SCAN+rVV10 single point, 16 runs: from 13 s (21 atoms, 28 k-points, cell with vacuum) to 3.2 min (42 atoms, 56 k-points, cell with vacuum) on 16 vCPUs, summing to 12 min.", "r²SCAN+rVV10 single point, 3 runs: from 25 s (14 atoms, 15 k-points, cell with vacuum) to 26 s (7 atoms, 140 k-points) on 4 vCPUs (AMD EPYC), summing to 77 s.", "r²SCAN+rVV10 single point, 3 runs: from 23 s (7 atoms, 204 k-points) to 2.6 min (28 atoms, 16 k-points, cell with vacuum) on 4 vCPUs, summing to 3.7 min.", "r²SCAN+rVV10 single point, 2 runs (7 atoms, 1,120 k-points): 39 to 54 s each on 16 vCPUs.", "r²SCAN+rVV10 single point with band energies, 2 runs (cell with vacuum): 70 s (42 atoms, 16 k-points, bands at 20 k-points) and 1.9 min (56 atoms, 12 k-points, bands at 17 k-points) on 16 vCPUs (AMD EPYC).", "r²SCAN+rVV10 single point with band energies, 2 runs (7 atoms, bands at 1 k-point): 15 s (80 k-points) and 15 s (96 k-points) on 4 vCPUs (AMD EPYC).", "HSE06 single point with band energies (7 atoms, 80 k-points, bands at 3 k-points): 26 s on 16 vCPUs (AMD EPYC).", "HSE06 single point, 3 runs (cell with vacuum): from 32 s (14 atoms, 15 k-points) to 2.6 min (35 atoms, 6 k-points) on 16 vCPUs (AMD EPYC), summing to 4.6 min.", "r²SCAN+rVV10 relaxation in a fixed cell (28 atoms, 12 k-points, cell with vacuum, 5 steps): 5 s on one H100 GPU.", "Together these used 9.3 vCPU-hours and 5 s of an H100.", "These runs were for 5 cuts of its faces together."]}}